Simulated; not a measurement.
{"step": "CH3C(O)2CHC(CH2)O* → CH3C(O)2CHC(CH)O* + H*", "face": "Ir(100)", "about": "Part of a network of reactions for the thermal atomic layer deposition of Ir on itself. The slab was cut from the crystal at rev-vdW-DF2's lattice (a = 3.859 Å), and is 7.7 Å thick, with its lowest 60% of atoms held. In rev-vdW-DF2 its surface energy is 22% above that of the lowest face that was tried, (111). In rev-vdW-DF2's tests of this slab with Cl, CO and an adatom, a finer k-mesh than the energies' moved an energy of adsorption by up to 0.009 eV (0.5%), a wider cell (where the site was the same) by 0.02 eV (0.9%), and more held layers by 0.06 eV (3.3%), where the percentages are of those energies' mean size. This face is as it was cut. A real clean Ir(100) takes on a denser, nearly hexagonal top layer, which many adsorbates undo, and which wasn't calculated.", "method": "Plane-wave PAW DFT in our DFT code. rev-vdW-DF2 made the structures and vibrations, from starts that learned potentials proposed, and r²SCAN+rVV10, optB88-vdW and RPBE are single points on those structures. optB88-vdW is close kin to rev-vdW-DF2, so their agreement shows little, and RPBE has no dispersion, so it binds large fragments too weakly. A star marks what is adsorbed. Each fragment is alone in its cell on a clean face, where a film that grows is crowded and rough. Energies are electronic, with no zero-point energy unless they say so. The slab is Ir80, with its lowest 48 atoms held, in a cell of 1.19 nm² by 25 Å, with a dipole correction. Its k-mesh is 2×2 shifted for structures and 3×3 shifted for energies, which are extrapolated from a Gaussian smearing of 0.2 eV. Each energy had a search for lower electronic states. rev-vdW-DF2's also tested for a magnet, and the other methods have spin only where it found one. Wavenumbers are with the slab held still, so by the reduced mass the stretch of a bond to one of its atoms is too low, by up to about half where that atom is much the lighter. Reactants and products are each at their lowest found, and apart, from runs that aren't among those timed here. Atoms count as bonded within 1.22 times the sum of their covalent radii plus 0.1 Å, and hollows of different stacking aren't told apart.", "search": "The learned potential PET-MAD began 18 scans and 40 guesses with the bonds half made, and refined the lowest, which it also tried at 24 other places. Another learned potential climbed from 32 copies of the lowest tops. DFT tried 2 of the lowest paths, and a lower one may exist. Moves between sites and conformers are taken to be faster than the step. One calculator jumped between all these structures, which is the likely cause of any warning on its trajectory's energy.", "known_errors": ["Against 15 barriers of small molecules on Ru, Rh, Ir and NiAl, derived from measurements (three are those of functionals that match molecular beams, one of them RPBE), the mean absolute error was 0.41 eV (46% of the mean size) in rev-vdW-DF2, 0.50 (55%) in r²SCAN+rVV10, 0.35 (39%) in optB88-vdW and 0.16 (18%) in RPBE. On average rev-vdW-DF2 put the 7 from the gas 0.56 eV (77%) too low, the 5 splittings on the surface 0.29 eV (31%) too low and the 3 recombinations 0.28 eV (22%) too high. In rev-vdW-DF2, 29 differences between them of over 0.2 eV (0.87 on average) were 58% off, and 86% had the right sign. So rev-vdW-DF2 missed our pass mark (0.2 eV and 25%, with differences under 50% off and 85% right in sign). RPBE met it. Trends between faces are barely tested. No measured case had a halogen, a precursor or a large ligand, or was on Mo or a silicide.", "A random 162 steps were searched again on PET-MAD alone, about three times as hard and from another seed. In rev-vdW-DF2 its top was over 0.1 eV lower (about 14% of a typical barrier) in 24, and that much higher in 11. Only 10 of the lower ones were converged saddles that lead to the products, and those were at most 0.5 eV lower.", "As a test of the program alone, VASP made r²SCAN+rVV10 single points on the same structures for 1099 steps of smaller fragments without spin. Its barriers differed from our DFT code's by a mean 0.004 eV (0.6% of their mean size), and by at most 0.03."], "outcome": "The top is a saddle that was converged on DFT's forces, with a negative curvature along its mode. DFT relaxations from its two sides gave the structures before and after it. Those could stop at 0.05 eV/Å, so either may be a shelf and no true minimum.", "top_above_the_reactants_eV": {"rev-vdW-DF2": 0.65, "r²SCAN+rVV10": 0.68, "optB88-vdW": 0.74, "RPBE": 0.65, "range": "0.09 eV, 13% of their mean size (0.09 eV without RPBE)"}, "reaction_energy_eV": {"rev-vdW-DF2": -0.01, "r²SCAN+rVV10": -0.03, "optB88-vdW": 0.07, "RPBE": -0.02, "range": "0.10 eV, of values near zero (0.10 eV without RPBE)", "signs": "too near zero to tell"}, "rates": {"about": "By transition-state theory, at kT/h over the highest in free energy of the top and the two sides, with no tunnelling, diffusion or count of equivalent paths. Where two fragments meet, a constant is per site, and is to be multiplied by both coverages. The adsorbate's atoms vibrate harmonically on a rigid slab, with imaginary modes and those under 50 cm⁻¹ raised to that, which understates the entropy of what is loosely bound.", "°C": [200, 300, 400], "forward": {"rev-vdW-DF2_zero_point_change_to_the_top_eV": -0.15, "rev-vdW-DF2_prefactor_over_the_top_at_300_°C_per_s": "8.9e+12", "log10_rate_constant_per_s": {"rev-vdW-DF2": [7.6, 8.6, 9.3], "r²SCAN+rVV10": [7.3, 8.3, 9.1], "optB88-vdW": [6.7, 7.8, 8.6], "RPBE": [7.6, 8.6, 9.3], "range": [0.9, 0.8, 0.7], "range_without_RPBE": [0.9, 0.8, 0.7]}}, "backward": {"rev-vdW-DF2_zero_point_change_to_the_top_eV": 0.01, "rev-vdW-DF2_prefactor_over_the_top_at_300_°C_per_s": "8.7e+12", "log10_rate_constant_per_s": {"rev-vdW-DF2": [5.7, 7.0, 7.9], "r²SCAN+rVV10": [5.3, 6.6, 7.6], "optB88-vdW": [5.7, 7.0, 7.9], "RPBE": [5.7, 7.0, 7.9], "range": [0.4, 0.4, 0.3], "range_without_RPBE": [0.4, 0.4, 0.3]}}}, "in_rev-vdW-DF2": {"apart": {"CH3C(O)2CHC(CH2)O*": "C to 1 Ir (×2); O to 2 Ir (×2); O to 1 Ir", "CH3C(O)2CHC(CH)O*": "C to 2 Ir; C to 1 Ir (×2); O to 1 Ir (×2); O to 2 Ir", "H*": "H to 2 Ir"}, "along_the_path": {"before": {"eV_against_the_top_on_the_structures_mesh": -0.14, "parting_C1–H3_Å": 1.16, "bonded": "C to 2 Ir; H to 1 Ir; O to 1 Ir (×2); C to 1 Ir; O to 2 Ir"}, "top": {"eV_against_the_top_on_the_structures_mesh": 0.0, "parting_C1–H3_Å": 1.49, "bonded": "C to 2 Ir; H to 1 Ir; C to 1 Ir (×2); O to 1 Ir (×2); O to 2 Ir"}, "after": {"eV_against_the_top_on_the_structures_mesh": -0.69, "parting_C1–H3_Å": 2.78, "bonded": "C to 2 Ir; H to 2 Ir; C to 1 Ir (×2); O to 1 Ir (×2); O to 2 Ir"}}, "at_the_top": {"bonds_to_the_slab_Å": {"C1–Ir(s)": [2.08, 2.14], "H3–Ir(s)": [1.66], "C4–Ir(s)": [2.48], "O5–Ir(s)": [2.09], "C6–Ir(s)": [2.12], "O13–Ir(s)": [2.0], "O14–Ir(s)": [2.1, 2.12]}, "own_bonds_Å": {"C1–C4": 1.5, "C4–O5": 1.32, "C4–C6": 1.46, "C6–C8": 1.55, "C8–C9": 1.52, "C8–O13": 1.38, "C8–O14": 1.49}, "bader_charge_e": -1.31, "bader_charges_e": {"C1": -0.23, "C4": 0.66, "O5": -1.01, "C6": -0.11, "C8": 0.92, "C9": 0.04, "O13": -0.95, "O14": -0.89}, "work_function_eV": {"clean": 5.81, "with_it": 5.13}, "d_band_centre_of_the_bonded_atoms_when_clean_eV": -2.02, "largest_move_of_a_slab_atom_Å": 0.18, "wavenumbers_cm-1": "780i 142 161 175 207 221 259 329 331 354 394 424 483 500 511 550 591 610 641 650 687 803 866 913 915 955 1033 1099 1110 1120 1193 1222 1304 1346 1419 1430 1934 2959 2970 3020 3036 3044", "structure_Å": "C1 0.00 0.00 1.66; H2 0.22 -0.67 2.50; H3 -1.47 -0.24 1.79; C4 0.18 1.46 1.95; O5 -0.89 2.20 2.11; C6 1.51 2.02 2.09; H7 1.53 2.98 2.63; C8 2.80 1.21 2.38; C9 2.93 0.81 3.84; H10 3.85 0.23 3.97; H11 2.98 1.71 4.47; H12 2.07 0.20 4.16; O13 3.89 1.96 2.02; O14 2.79 -0.08 1.62; Ir(s) -1.44 -0.42 0.13; Ir(s) 1.34 -0.39 0.11; Ir(s) 1.40 2.42 0.02; Ir(s) -1.38 2.44 0.09; Ir(s) 4.13 2.41 0.09; Ir(s) 4.16 -0.40 0.06"}}, "run_times": ["a search for a fragment's poses with the learned potential PET-MAD (94 atoms): 717 s on 16 vCPUs (Intel Xeon).", "a search for a step's saddles with the learned potential PET-MAD (94 atoms): 1,183 s on 16 vCPUs (Intel Xeon).", "rev-vdW-DF2 search for a saddle and its ends in our DFT code, with the learned potential PET-MAD choosing the steps (94 atoms): 944 s on 16 vCPUs (AMD EPYC).", "rev-vdW-DF2 relaxation of a slab in our DFT code (80 atoms): 58 s on 16 vCPUs (Intel Xeon).", "rev-vdW-DF2 single point on a slab in our DFT code, with a search for lower electronic states, 3 runs (80 to 94 atoms): 29 to 641 s each on 16 vCPUs (AMD EPYC).", "r²SCAN+rVV10 single point on a slab in our DFT code, with a search for lower electronic states, 2 runs (80 to 94 atoms): 193 to 370 s each on 16 vCPUs (AMD EPYC, Intel Xeon).", "optB88-vdW single point on a slab in our DFT code, with a search for lower electronic states, 2 runs (80 to 94 atoms): 49 to 103 s each on 16 vCPUs (AMD EPYC, Intel Xeon).", "RPBE single point on a slab in our DFT code, with a search for lower electronic states, 2 runs (80 to 94 atoms): 56 to 174 s each on 16 vCPUs (AMD EPYC, Intel Xeon).", "searches for saddles and their ends with a learned potential, and not DFT (94 atoms): 21 s on one shared H100.", "rev-vdW-DF2 force constants of an adsorbate by finite differences in our DFT code, 3 runs (94 atoms): 736 to 1,382 s each on 16 vCPUs (AMD EPYC, Intel Xeon)."]}